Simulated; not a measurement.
{"formula": "Mg2PdGa", "space_group": "P6_3/mmc", "property": "plasma frequency and Fermi velocity", "method": {"name": "r²SCAN", "program": "The DFT code and BoltzTraP2 26.3.1", "known_error": "In our tests on 28 metals, its plasma frequencies missed the measured ones by 13% in the median and were mostly too high, most of all in the magnets Fe and FeSn, at 1.7 and 2.6 times the measured."}, "notes": ["BoltzTraP2 interpolated the bands from 728 irreducible k-points. The sums over the Fermi surface are at 300 K, without spin–orbit coupling. The plasma frequency is Drude's, unscreened. All electrons are taken to have one mean free path λ, which isn't calculated. Correlations that make electrons heavier are left out."], "values": {"plasma_frequency_eV": 5.82, "rms_fermi_velocity_1e5_m_per_s": 8.95, "resistivity_times_mean_free_path_1e-16_ohm_m2": 13.8, "lowest_plasma_frequency_eV": 3.38, "highest_plasma_frequency_eV": 6.71, "resistivity_times_mean_free_path_along_best_axis_1e-16_ohm_m2": 10.9, "resistivity_times_mean_free_path_along_worst_axis_1e-16_ohm_m2": 29.5}, "structure": {"cell": {"a": 4.371, "c": 8.682}, "sites": [["Mg", "4f", "1/3", "2/3", 0.584], ["Pd", "2c", "1/3", "2/3", 0.25], ["Ga", "2b", 0, 0, 0.25]], "relaxed_in": "r²SCAN", "starting_structure": "a calculated one from the Open Quantum Materials Database"}, "ground_state": {"method": "r²SCAN", "program": "dft", "energy_above_hull_meV_per_atom": 0, "magnetic_order": "none"}, "notes_on_the_results": {"notes": ["The plasma frequency is 6.71 eV in the ab plane and 3.38 along c, with a root mean square of 5.82. On their own k-mesh, these sums have 0.29 states per eV and atom at the Fermi level.", "The resistivity times λ is 10.9 × 10⁻¹⁶ Ω m² in the ab plane and 29.5 along c, with a harmonic mean of 13.8."]}, "run_times": {"this_property": ["r²SCAN single point with band energies, 2 runs (8 atoms, 405 k-points): 24 s (bands at 64 k-points) and 33 s (bands at 135 k-points) on 4 vCPUs (AMD EPYC).", "r²SCAN single point with band energies, 5 runs (8 atoms, 405 k-points): from 12 s to 16 s (both of those: bands at 320 k-points) on 16 vCPUs (AMD EPYC), summing to 69 s.", "BoltzTraP2, band interpolation and Boltzmann transport, 4 runs (8 atoms, 6 bands): from 11 s (64 irreducible k-points) to 16 s (728 irreducible k-points) on 4 vCPUs (AMD EPYC), summing to 52 s.", "Together these used 26 vCPU-minutes."]}}